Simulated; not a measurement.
{"formula": "KScGe2Br8", "space_group": "P-1", "property": "one free layer's structure and bands, and the energy to peel it off the crystal", "method": {"name": "r²SCAN+rVV10, with HSE06 for the gap that is marked so", "program": "dft", "known_error": "In our tests its exfoliation energies lay within the wide scatter of measurements for three crystals and 35% under the one measurement for a fourth, the gaps of 11 monolayers were on average a fifth narrower than tunnelling spectra give on a substrate (which itself narrows them), and the ionisation energies of three dichalcogenides were within 0.15 eV of the usual values on a substrate, so that with the narrow gaps their affinities came out 0.4 to 0.6 eV too large, while wide-gap BN's ionisation energy was 1.5 eV too small. Those tests were all without HSE06."}, "notes": ["Energies are for each Å² that the layer has in the crystal.", "Here k is in the reciprocal vectors of the layer's cell.", "The layer's values leave out spin–orbit coupling.", "The layer was relaxed with about 14 Å of vacuum between its images, keeping its symmetry, and wasn't tested for distortions or unstable vibrations.", "The space group and the ground state are the bulk crystal's, as are the sizes of the errors in the later notes, though their warnings about the method hold for the layer too.", "The remaining notes are on the crystal's structure and ground state.", "The gap of a halide in r²SCAN+rVV10 is typically 25 to 35% too narrow, by our tests."], "caution": "Some of these results are doubtful; see the notes after them.", "structure": {"free_layer": {"layer_group_in_its_standard_setting": "p-1", "cell": {"a": 6.401, "b": 8.536, "gamma": 94.44}, "columns": ["element", "x", "y", "height_Å"], "atoms": [["K", 0.0, 0.0, 0.0], ["Sc", 0.0, 0.5, 0.0], ["Ge", 0.4607, 0.6877, -2.371], ["Ge", 0.5393, 0.3123, 2.371], ["Br", 0.4534, 0.9674, -2.505], ["Br", 0.8673, 0.6943, -1.955], ["Br", 0.1344, 0.326, -1.831], ["Br", 0.6431, 0.314, -0.096], ["Br", 0.3569, 0.686, 0.096], ["Br", 0.8656, 0.674, 1.831], ["Br", 0.1326, 0.3057, 1.955], ["Br", 0.5466, 0.0326, 2.505]], "relaxed_in": "r²SCAN+rVV10"}, "bulk_crystal": {"cell": {"a": 6.263, "b": 7.408, "c": 8.291, "alpha": 92.64, "beta": 102.32, "gamma": 96.61}, "sites": [["K", "1a", 0, 0, 0], ["Sc", "1b", 0, 0, 0.5], ["Ge", "2i", 0.473, 0.618, 0.251], ["Br", "2i", 0.1466, 0.7067, 0.3821], ["Br", "2i", 0.2229, 0.2195, 0.3462], ["Br", "2i", 0.2568, 0.6177, 0.9677], ["Br", "2i", 0.3496, 0.0493, 0.7612]], "relaxed_in": "r²SCAN+rVV10", "starting_structure": "a calculated one from the Alexandria database"}}, "values": {"exfoliation_energy_meV_per_Å2": null, "exfoliation_energy_without_relaxing_the_layer_meV_per_Å2": 18.5, "layer_band_gap_eV": null, "layer_spacing_in_the_crystal_Å": 7.34, "shortest_contact_between_layers_Å": 3.3}, "ground_state": {"method": "r²SCAN+rVV10", "program": "dft", "energy_above_hull_meV_per_atom": 52, "magnetic_order": "none"}, "notes_on_the_results": {"notes": ["As the free layer relaxes it breaks or forms bonds (Br–K goes from 5.11 to 3.86 Å), so it's no longer the crystal's layer. The state of the free layer is in doubt, since its cell was still changing at our limit on its steps. So the relaxed layer's figures are unreliable, and none is given as a value. Its structure is given as its runs left it.", "The layer changes its shape when it's freed, with atoms moving by up to 1.5 Å.", "Where the edges lie is less sure than the gap, since other valleys may come close.", "In HSE06, by the DFT code, at the same positions and without spin–orbit coupling, the layer's gap is 3.53 eV, indirect by 0.15 eV. The crystal's gap in HSE06 is 3.60 eV.", "The shortest contact between the crystal's layers is Ge–Br, which may be partly a chemical bond, unlike those in the van der Waals crystals of our tests."]}, "run_times": {"this_property": ["r²SCAN+rVV10 single point, 12 runs (12 atoms, 48 k-points): 3 to 10 s each on 16 vCPUs, summing to 91 s.", "r²SCAN+rVV10 single point, 2 runs (12 atoms, 12 k-points, cell with vacuum): 22 to 24 s each on 4 vCPUs (Intel Xeon).", "r²SCAN+rVV10 relaxation in a fixed cell, 12 runs (12 atoms, 12 k-points, cell with vacuum): from 11 s (6 steps) to 30 s (9 steps) on 16 vCPUs (Intel Xeon), summing to 3.7 min.", "r²SCAN+rVV10 single point with band energies, 2 runs (12 atoms, 12 k-points, cell with vacuum): 13 s (bands at 74 k-points) and 32 s (bands at 45 k-points) on 16 vCPUs.", "HSE06 single point with band energies (12 atoms, 6 k-points, bands at 2 k-points, cell with vacuum): 17 s on 32 vCPUs (Intel Xeon).", "HSE06 single point with band energies (12 atoms, 30 k-points, bands at 6 k-points): 29 s on 16 vCPUs (Intel Xeon).", "Together these used 1.9 vCPU-hours."]}}